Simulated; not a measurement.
{"formula": "MoPd3Cu2", "space_group": "P4/mmm", "property": "orbital make-up of the electronic states", "method": {"name": "r²SCAN, with Löwdin's projections of the states", "program": "our DFT code", "known_error": "In our tests on 61 crystals, our DFT code and VASP agreed within 0.05 eV on a centre and 1 point on a share nine times in ten, but another choice of orbitals often changes a share by 10 to 60% of itself, and typically moves a centre by 0.1 eV, or by 0.3 for an early metal's d and 0.7 for a metal's p."}, "notes": ["Our DFT code projects the states on free atoms' orbitals, made orthogonal by Löwdin's method, and our own script averages over energy, so counts and shares are approximate.", "A shell's centre is the mean energy of the middle 80% of its filled states, over all its element's atoms, and its marks are the means around their 10% and 90% points. Its count includes its share of the bonds, so a formally empty shell has one too.", "Energies are from the Fermi level, and states are counted down to −12 eV, or −17 for Mo 4d. A shell may have gaps between its marks, so its centre is a mean and needn't be a level. Weight in a distant band can pull a mark far out, and the centre too.", "Densities of states are of both spins, and are converged to about 5%, except beside narrow peaks and in dips. Those at the Fermi level are averaged over about 0.1 eV, so beside a steep edge they take in its tail.", "The rest of the states lies in shells that aren't named, such as most elements' outer s, or in no orbital, as between the atoms. Most metals' empty p shells aren't projected on, so their neighbours' counts and shares take in part of that weight."], "structure": {"cell": {"a": 2.761, "c": 10.872}, "sites": [["Mo", "1a", 0, 0, 0], ["Pd", "1d", 0.5, 0.5, 0.5], ["Pd", "2h", 0.5, 0.5, 0.178], ["Cu", "2g", 0, 0, 0.3421]], "relaxed_in": "r²SCAN", "starting_structure": "a calculated one from the Alexandria database"}, "values": {"filled_shells": {"Mo 4d": {"electrons_per_atom": 5.1, "centre_eV": -2.63, "lower_mark_eV": -5.2, "upper_mark_eV": -0.4}, "Pd 4d": {"electrons_per_atom": 9.3, "centre_eV": -3.15, "lower_mark_eV": -5.1, "upper_mark_eV": -0.9}, "Cu 3d": {"electrons_per_atom": 9.8, "centre_eV": -2.23, "lower_mark_eV": -4.0, "upper_mark_eV": -1.0}}, "states_at_the_fermi_level_per_eV_per_atom": 0.62, "mean_states_per_eV_per_atom_in_ranges_from_the_fermi_level": {"−1.5 to 0 eV": 1.37, "−0.3 to 0 eV": 0.72, "0 to 0.3 eV": 0.5, "0 to 1.5 eV": 0.45}, "shares_at_the_fermi_level_percent": {"Mo 4d": 34, "Pd 4d": 32, "Cu 3d": 13, "the rest": 21}, "states_at_the_fermi_level_per_eV_per_atom_of_its_element": {"Mo 4d": 1.26, "Pd 4d": 0.4, "Cu 3d": 0.23}}, "ground_state": {"method": "r²SCAN", "program": "our DFT code", "energy_above_hull_meV_per_atom": 21, "magnetic_order": "none"}, "notes_on_the_results": {"notes": ["Within 1.5 eV of the Fermi level the density of states, per eV and atom and averaged over about 0.1 eV, is highest (2.24) at −1.40 eV. Within 1.5 eV of the Fermi level it is lowest (0.35) at +0.65 eV."]}, "run_times": {"this_property": ["Our DFT code, r²SCAN single point with density of states (6 atoms, 676 k-points, 3,456-point k-mesh for the density of states): 49 s on 4 vCPUs (AMD EPYC)."]}}